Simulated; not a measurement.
{"formula": "ZrTiNb", "space_group": "Pm", "property": "electric field gradients and quadrupole couplings", "method": {"name": "r²SCAN", "program": "dft", "known_error": "In our tests on 74 crystals, none a known magnet or with a U, 83 quadrupole couplings lay typically 10% from the measured ones, but small ones can be far off, and in four salts with nearly degenerate d orbitals Fe's Mössbauer splittings were mostly 1.6 to 3 times too large."}, "notes": ["The gradients are for atoms at rest. Vzz is the tensor's principal value of largest size. A coupling is the size of eQVzz/h, for the isotope's tabulated quadrupole moment Q (Stone, IAEA, INDC(NDS)-0833, 2021). A site's number counts its element's sites in the structure's order.", "The gradients are those of the magnetic state, whose order, uneven filling of the orbitals or slight distortion can give a site a gradient or an asymmetry that the structure's symmetry forbids. Where it makes a site's atoms differ, the largest is given. An NQR line leaves out the hyperfine field of that order, which would split it.", "The remaining notes are on the crystal's structure and ground state.", "The crystal's structure is within 0.1 Å of space group Amm2.", "r²SCAN can give a metal moments that are too large, or that the real one lacks, and can choose the wrong order."], "caution": "Some of these results are doubtful; see the notes after them.", "values": {"sites": {"Zr1": {"Vzz_1e21_V_per_m2": -9.66, "asymmetry": 0.9, "isotope": "91Zr", "quadrupole_coupling_size_MHz": 41.1, "highest_NQR_line_MHz": 11.1}, "Zr2": {"Vzz_1e21_V_per_m2": -9.8, "asymmetry": 0.99, "isotope": "91Zr", "quadrupole_coupling_size_MHz": 41.7, "highest_NQR_line_MHz": 11.1}, "Ti1": {"Vzz_1e21_V_per_m2": 1.0, "asymmetry": 0.97, "isotope": "49Ti", "quadrupole_coupling_size_MHz": 5.95, "highest_NQR_line_MHz": 1.15}, "Ti2": {"Vzz_1e21_V_per_m2": -0.62, "asymmetry": 0.56, "isotope": "49Ti", "quadrupole_coupling_size_MHz": 3.67, "highest_NQR_line_MHz": 0.761}, "Nb1": {"Vzz_1e21_V_per_m2": 2.39, "asymmetry": 0.28, "Vzz_axis": "at 35° to its shortest bond (to Ti)", "isotope": "93Nb", "quadrupole_coupling_size_MHz": 18.5, "highest_NQR_line_MHz": 3.07}, "Nb2": {"Vzz_1e21_V_per_m2": -1.69, "asymmetry": 0.63, "Vzz_axis": "along a", "isotope": "93Nb", "quadrupole_coupling_size_MHz": 13.1, "highest_NQR_line_MHz": 2.11}}}, "structure": {"cell": {"a": 3.469, "b": 4.618, "c": 7.499, "beta": 103.3}, "sites": [["Zr", "1a", 0, 0, 0], ["Zr", "1b", 0.4749, 0.5, 0.945], ["Ti", "1a", 0.3179, 0, 0.645], ["Ti", "1b", 0.8024, 0.5, 0.6017], ["Nb", "1a", 0.6646, 0, 0.3367], ["Nb", "1b", 0.1507, 0.5, 0.3038]], "relaxed_in": "r²SCAN", "starting_structure": "a calculated one from the Materials Project"}, "ground_state": {"method": "r²SCAN", "program": "dft", "energy_above_hull_meV_per_atom": 118, "magnetic_order": "antiferromagnetic"}, "notes_on_the_results": {"notes": ["By Löwdin's projections, Nb1's d orbitals hold 4.45 electrons, and dxy + dx²−y² − (dxz + dyz)/2 − dz² is −0.03, with z along the axis of Vzz; Nb2's d orbitals hold 4.42 electrons, and dxy + dx²−y² − (dxz + dyz)/2 − dz² is −0.03, with z along the axis of Vzz. These counts move charge from anions to cations, so they compare only between sites with like neighbours, and to about 0.03 electron. A positive imbalance makes Vzz more positive, but uneven p orbitals, which aren't counted, often outweigh it.", "At Zr1, Zr2, Ti1 and Ti2, a coarser mesh of k-points may change the gradient by up to a quarter, or by 0.04 × 10²¹ V/m² where it is small.", "Where the asymmetry is near 1, Vzz's sign and axis say little.", "The remaining notes are on the crystal's structure and ground state.", "The crystal's relaxation began in space group Fmm2 with 3 atoms in the primitive cell, and didn't keep that symmetry.", "Against the structure on which the magnetic orders were first compared, the lowest one's relaxation strains the crystal by up to 1.5% and shifts atoms by up to 0.23 Å."]}, "run_times": {"this_property": ["r²SCAN single point with electric field gradients, 2 runs (12 atoms, spin-polarised): 67 s (392 k-points) and 1.8 min (756 k-points) on 16 vCPUs (AMD EPYC).", "r²SCAN single point (12 atoms, 1,152 k-points, spin-polarised): 3.0 min on 16 vCPUs (AMD EPYC).", "Together these used 93 vCPU-minutes."]}}